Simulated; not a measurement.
{"formula": "Cs2Te3", "space_group": "Cmc2_1", "property": "Pockels effect", "method": {"name": "r²SCAN perturbation theory for χ⁽²⁾, the Raman tensors and the Born charges, and r²SCAN+rVV10 finite displacements for the vibrations at Γ, in a clamped cell at 0 K and at low optical frequency", "program": "The DFT code, with our own scripts for combining those by Veithen, Gonze and Ghosez's formula", "known_error": "In our tests on three crystals whose gaps in r²SCAN are under 1.5 eV, CdSe's r was 0.9 times the measured one, GaAs's 1.4 times, and CuCl's had the wrong sign."}, "notes": ["r is in Voigt's notation, with x, y and z along a, b and c. Symmetry gives the entries that aren't listed, and all change sign in the inverted crystal.", "Each largest value is over all polarisations of the light and directions of the field. The field's sense, which isn't given, is the one that makes r positive, and its parts' signs follow that.", "A field E changes the refractive index n by −n³rE/2.", "A direction in square brackets is a lattice vector's.", "The values leave out spin–orbit coupling.", "The remaining notes are on the crystal's structure and ground state.", "Without spin–orbit coupling, a narrow gap in r²SCAN+rVV10 of a compound of Sb, Te, Hg or Tl can be too wide as well as too narrow."], "values": {"largest_r_pm_per_V": 59.9, "largest_n3r_pm_per_V": 1649, "largest_n3r_over_the_permittivity_along_the_field_pm_per_V": 135, "of_the_largest_r": {"light_polarised": "at θ = 40° from z and φ = 0° from x", "field": "at θ = 43° from z and φ = 0° from x", "electrons_part_pm_per_V": 43.7, "ions_part_pm_per_V": 16.2, "clamped_permittivity_along_the_field": 12.6, "vibrations_that_give_most": [{"frequency_cm-1": 147, "part_pm_per_V": 8.36, "kinetic_energy": "100% on Te"}, {"frequency_cm-1": 151, "part_pm_per_V": 5.98, "kinetic_energy": "100% on Te"}]}, "of_the_largest_n3r": {"light_polarised": "at θ = 51° from z and φ = 0° from x", "field": "along [101]", "refractive_index": 3.056, "r_pm_per_V": 57.8, "electrons_part_pm_per_V": 42.0, "ions_part_pm_per_V": 15.7, "vibrations_that_give_most": [{"frequency_cm-1": 147, "part_pm_per_V": 8.46, "kinetic_energy": "100% on Te"}, {"frequency_cm-1": 151, "part_pm_per_V": 5.69, "kinetic_energy": "100% on Te"}]}, "of_the_largest_n3r_over_the_permittivity": {"light_polarised": "at θ = 52° from z and φ = 0° from x", "field": "at θ = 30° from z and φ = 0° from x", "refractive_index": 3.061, "r_pm_per_V": 55.7, "electrons_part_pm_per_V": 40.0, "ions_part_pm_per_V": 15.6, "clamped_permittivity_along_the_field": 11.8, "vibrations_that_give_most": [{"frequency_cm-1": 151, "part_pm_per_V": 6.9, "kinetic_energy": "100% on Te"}, {"frequency_cm-1": 147, "part_pm_per_V": 6.01, "kinetic_energy": "100% on Te"}]}, "r_pm_per_V": {"r33": 48.9, "r51": 41.6, "r13": 36.2, "r42": 2.46, "r23": 1.58}, "electrons_parts_pm_per_V": {"r33": 35.0, "r51": 31.6, "r13": 24.6, "r42": 0.57, "r23": 1.14}, "ions_parts_pm_per_V": {"r33": 13.9, "r51": 9.93, "r13": 11.6, "r42": 1.89, "r23": 0.43}, "refractive_indices_for_light_polarised": {"along a": 3.222, "along b": 2.007, "along c": 2.84}}, "structure": {"cell": {"a": 8.581, "b": 12.132, "c": 8.567}, "sites": [["Cs", "4a", 0, 0.0802, 0], ["Cs", "4a", 0, 0.4095, 0.2168], ["Te", "4a", 0, 0.2808, 0.6539], ["Te", "8b", 0.2495, 0.3326, 0.8516]], "relaxed_in": "r²SCAN+rVV10", "starting_structure": "a calculated one from the Materials Project"}, "ground_state": {"method": "r²SCAN+rVV10", "program": "dft", "energy_above_hull_meV_per_atom": 0, "magnetic_order": "none"}, "notes_on_the_results": {"notes": ["The electrons' response keeps r²SCAN's own gap, which is about 0.8 eV on its k-mesh, though a mesh can miss the band edges. The cell is clamped, as above its acoustic resonances, so the part that a piezoelectric strain adds is left out."]}, "run_times": {"this_property": ["r²SCAN DFPT Raman tensors and χ⁽²⁾ with their ground state (10 atoms, 3×3×3 k-mesh, 294-point k-mesh for the density and further k-points of its own for the field's response): 20 min on 16 vCPUs (AMD EPYC).", "r²SCAN+rVV10 finite-difference Γ-point phonons with their ground state (10 atoms, 60 k-points): 8 s on one H100 GPU.", "r²SCAN DFPT permittivity and Born charges with their ground state (10 atoms, 60 k-points, 84-point k-mesh for the density and further k-points of its own for the field's response): 3.6 min on 4 vCPUs (AMD EPYC 9R45).", "Together these used 5.6 vCPU-hours and 8 s of an H100."]}}